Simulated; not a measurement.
{"material": "amorphous Si₇₅B₂₅ oxynitride with 51% N", "nominal_atomic_percent": {"B": 10.02, "N": 30.55, "O": 29.35, "Si": 30.07}, "how_its_cells_were_made": "The learned potential PET-MAD-S 1.6 cooled 6 melts of about 99 atoms (starting temperature 3700 to 4400 K) at 100 to 120 K/ps, with its pressure corrected to DFT's, to 45% of their starting temperature, and then to 300 K in a few ps. VASP, in r²SCAN+rVV10 without spin, then relaxed each glass's atoms and volume at 0 K. Springs kept the hot anions from pairing. So fast a quench leaves more disorder than a real glass has, and the composition may really crystallise or unmix.", "caution": "Some of these results are doubtful; see the notes after them.", "cell": "Number 4 of 6. One cell's values scatter about the glass's.", "atoms_in_the_cell": {"B": 10, "N": 30, "O": 30, "Si": 30}, "structure": {"method": "A learned potential's quench, last relaxed in r²SCAN+rVV10 by our DFT code.", "cubic_cell_side_angstrom": 10.584, "positions_angstrom": {"B": [[4.72, 6.89, 2.34], [5.34, 8.79, 9.58], [5.5, 6.55, 10.58], [3.84, 0.28, 9.38], [3.24, 4.0, 0.87], [1.89, 5.72, 2.27], [9.87, 5.33, 8.26], [5.28, 6.77, 8.1], [8.72, 7.07, 1.77], [3.19, 6.2, 0.24]], "N": [[4.44, 6.9, 0.95], [9.73, 2.01, 5.62], [4.67, 3.64, 1.28], [0.35, 2.73, 8.42], [10.12, 3.84, 3.5], [9.62, 4.74, 6.9], [4.28, 9.57, 8.93], [3.69, 1.78, 5.82], [6.24, 9.41, 10.53], [5.15, 5.34, 7.85], [4.49, 0.88, 10.53], [5.73, 5.96, 2.86], [3.01, 3.46, 7.85], [0.48, 0.79, 3.86], [1.31, 3.59, 5.68], [4.85, 7.66, 7.06], [10.56, 6.59, 8.57], [2.83, 2.96, 10.47], [4.28, 9.64, 5.97], [6.2, 3.2, 6.57], [0.04, 8.57, 0.01], [9.74, 9.1, 7.94], [5.52, 7.35, 9.36], [2.25, 7.21, 10.21], [1.95, 8.63, 7.79], [7.49, 3.85, 2.12], [2.08, 9.32, 1.83], [8.13, 8.22, 1.79], [8.26, 5.75, 4.2], [2.54, 5.19, 1.18]], "O": [[2.48, 6.03, 7.74], [5.99, 1.04, 7.54], [9.37, 4.64, 9.35], [0.53, 0.19, 9.29], [7.13, 9.22, 6.7], [6.75, 1.29, 1.25], [8.22, 7.76, 9.7], [9.42, 9.78, 5.41], [4.02, 7.79, 3.18], [1.21, 6.93, 2.14], [8.76, 7.28, 6.28], [0.3, 0.52, 1.27], [3.79, 5.33, 9.86], [2.03, 5.04, 3.46], [3.97, 4.4, 5.56], [0.19, 6.06, 4.94], [6.23, 5.75, 5.59], [0.96, 0.22, 6.63], [9.25, 5.88, 1.76], [3.08, 10.46, 3.72], [5.64, 0.84, 4.75], [4.95, 10.02, 2.15], [6.35, 8.02, 4.59], [2.82, 0.97, 8.73], [8.17, 2.43, 8.45], [8.7, 10.27, 0.02], [8.76, 1.65, 2.84], [5.73, 2.95, 9.42], [9.08, 2.49, 0.29], [6.41, 5.57, 0.3]], "Si": [[6.02, 4.7, 1.66], [10.45, 0.44, 5.47], [0.73, 9.84, 7.92], [4.56, 2.57, 10.52], [9.88, 2.18, 3.87], [2.12, 2.49, 8.96], [10.51, 3.21, 6.71], [1.66, 7.1, 8.6], [7.81, 8.88, 0.27], [8.76, 4.76, 2.9], [9.3, 5.93, 5.61], [9.4, 3.01, 9.35], [8.71, 8.87, 6.59], [1.39, 7.95, 0.87], [3.68, 8.9, 7.44], [3.62, 9.26, 2.64], [2.93, 3.27, 6.15], [4.02, 0.37, 4.97], [5.46, 1.74, 6.13], [3.58, 4.98, 8.33], [5.39, 4.68, 6.33], [8.0, 2.29, 1.55], [5.67, 0.12, 0.86], [6.58, 2.47, 8.12], [5.74, 8.63, 5.99], [0.83, 4.66, 4.42], [6.65, 6.44, 4.22], [9.73, 7.91, 9.21], [10.31, 10.25, 0.01], [1.16, 0.0, 2.53]]}}, "density": {"method": "The volume that VASP's r²SCAN+rVV10 gave after the learned potential's quench.", "known_error": "It was 4% from the measured density (root mean square) in 45 oxide glasses and dense films.", "g_per_cm3": 2.59}, "thermal_conductivity": {"method": "Calculated by the harmonic theory of Allen and Feldman, in r²SCAN+rVV10 without spin, by our plane-wave PAW DFT code. That relaxed the cell's atoms again at its volume, to 0.003 eV/Å, and found its force constants by perturbation theory, at 500 eV and Γ. They were interpolated to 4×4×4 wavevectors, with the long-ranged forces of the Born charges. A mode's diffusivity sums its couplings to the others by the heat flux, and we gave that sum's delta function a Gaussian's standard deviation of 1.9 meV, which is four spacings of the lower half of the modes. The modes have Bose–Einstein statistics, and the structure is frozen at every temperature. Anharmonicity, the long free paths of sound waves, any electrons' heat and a film's interfaces are left out.", "known_error": "It usually reads low, and it failed its check on films. For about 55 bulk oxide glasses at room temperature, it gave a median 0.8 of the measured value, and 0.65 to 1.1 for eight in ten. About a quarter of those were measured as diffusivities, which we multiplied by our own heat capacities. For 19 oxide and nitride films the median was 0.8 too, but that range was 0.5 to 1.6, and it predicted the changes between one laboratory's films no better than assuming none. In–Zn and In–Ga–Zn oxides read 0.45 to 0.75, and no oxide of Hf or Zr could be checked. Other temperatures are nearly unchecked, and the cold values can be much lower still, as Si₃N₄'s was at 100 K.", "at_300_k_w_per_m_k": 1.04, "along_x_y_and_z_at_300_k_w_per_m_k": [1.01, 1.09, 1.01], "by_temperature_w_per_m_k": {"100 K": 0.403, "150 K": 0.626, "200 K": 0.8, "250 K": 0.933, "300 K": 1.04, "400 K": 1.18, "500 K": 1.27, "600 K": 1.33}}, "dielectric_response": {"method": "Perturbation theory in r²SCAN+rVV10 by our DFT code, on a shifted 2×2×2 mesh, with the ions' part from the harmonic modes at Γ. One soft mode can dominate that part in a cell.", "known_error": "These weren't themselves checked against measurements. In 356 oxide cells both constants were a median 2% above those of a method in VASP, whose static constant erred by about 25% against measured oxides. That one was 1.6 to 1.8 times too high for five of nine films with much La or Zr, and only 0.4 to 0.6 of the four highest measured constants, those of Nb₂O₅, SrTa₂O₆, LaLuO₃ and a bismuth borate.", "electronic_dielectric_constant": 3.03, "static_dielectric_constant": 6.12, "mean_born_charges_e": {"B": 2.05, "N": -2.11, "O": -1.79, "Si": 3.22}}, "notes_on_the_results": {"caution": ["In this cell, as last relaxed in r²SCAN+rVV10 by our DFT code, boron has only two neighbours within 2 Å at 1 of 10 sites. The learned potential's fast quench often leaves such atoms, which a real glass needn't have. In r²SCAN+rVV10, cells with them typically have a harmonic mode at 1,800 to 2,100 cm⁻¹, which cells without them lack."]}, "run_times": ["r²SCAN+rVV10 relaxation, perturbation theory with a field and Allen–Feldman sums in our DFT code (100 atoms): 327 s on 16 vCPUs (AMD EPYC)."]}